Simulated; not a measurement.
{"formula": "BiRhF6", "space_group": "R-3", "property": "infrared spectrum", "method": {"name": "r²SCAN, from the harmonic vibrations at Γ and the Born charges", "program": "dft", "known_error": "In our tests of r²SCAN on 200 measured infrared and Raman lines of 41 crystals, half of the frequencies were within 1.6% and nine in ten within 7%, soft ones worst, but no intensity was compared with a measurement."}, "notes": ["By symmetry, the optical modes are 3Ag + 3Eg, seen in Raman spectra alone; and 4Au + 4Eu, seen in infrared spectra alone.", "Only a few kinds of bond are examined in naming a mode's motion, so it may also stretch others.", "The lines are at their harmonic, transverse frequencies. Stability away from Γ wasn't calculated. Intensities are areas, averaged over directions and for a mole of the formula as it's written. A relative one has the largest as 100, and is null where symmetry forbids the line. Brackets give the direction of the field that is absorbed. Only the main shares of the kinetic energy are given.", "The values leave out spin–orbit coupling.", "The remaining notes are on the crystal's structure and ground state.", "Without spin–orbit coupling, the gap in r²SCAN of a compound of Pb, Bi or Po can be far wider than the real one, as it is in PbTe and Bi₂Te₃.", "With spin–orbit coupling a gap in r²SCAN is usually too narrow, so it needn't be nearer the real one than the gap without."], "values": {"infrared_active_lines": 8, "strongest_line_cm-1": 457, "its_intensity_km_per_mol": 1337, "total_intensity_km_per_mol": 3332, "highest_polar_longitudinal_frequency_cm-1": 581, "lines": [{"frequency_cm-1": 120, "symmetry": "Eu (⊥ c)", "relative_intensity": 14, "raman_active": false, "kinetic_energy": "Bi 43%, F 35%, Rh 21%"}, {"frequency_cm-1": 122, "symmetry": "Au (∥ c)", "relative_intensity": 7, "raman_active": false, "kinetic_energy": "F 47%, Bi 40%"}, {"frequency_cm-1": 123, "symmetry": "Eg", "relative_intensity": null, "raman_active": true, "kinetic_energy": "F 100%", "motion": "turns RhF₆ groups"}, {"frequency_cm-1": 189, "symmetry": "Eu (⊥ c)", "relative_intensity": 4, "raman_active": false, "kinetic_energy": "F 86%", "motion": "bends RhF₆ groups"}, {"frequency_cm-1": 199, "symmetry": "Ag", "relative_intensity": null, "raman_active": true, "kinetic_energy": "F 100%", "motion": "bends RhF₆ groups"}, {"frequency_cm-1": 232, "symmetry": "Au (∥ c)", "relative_intensity": 6, "raman_active": false, "kinetic_energy": "F 71%, Rh 25%", "motion": "bends RhF₆ groups"}, {"frequency_cm-1": 248, "symmetry": "Ag", "relative_intensity": null, "raman_active": true, "kinetic_energy": "F 100%", "motion": "turns RhF₆ groups"}, {"frequency_cm-1": 259, "symmetry": "Eg", "relative_intensity": null, "raman_active": true, "kinetic_energy": "F 100%", "motion": "bends RhF₆ groups"}, {"frequency_cm-1": 261, "symmetry": "Au (∥ c)", "relative_intensity": 21, "raman_active": false, "kinetic_energy": "F 93%", "motion": "bends RhF₆ groups"}, {"frequency_cm-1": 270, "symmetry": "Eu (⊥ c)", "relative_intensity": 35, "raman_active": false, "kinetic_energy": "F 90%", "motion": "bends RhF₆ groups"}, {"frequency_cm-1": 457, "symmetry": "Eu (⊥ c)", "relative_intensity": 100, "raman_active": false, "kinetic_energy": "F 62%, Rh 38%", "motion": "stretches Rh–F antisymmetrically"}, {"frequency_cm-1": 462, "symmetry": "Au (∥ c)", "relative_intensity": 62, "raman_active": false, "kinetic_energy": "F 62%, Rh 38%", "motion": "stretches Rh–F antisymmetrically"}, {"frequency_cm-1": 514, "symmetry": "Eg", "relative_intensity": null, "raman_active": true, "kinetic_energy": "F 100%", "motion": "stretches Rh–F antisymmetrically"}, {"frequency_cm-1": 561, "symmetry": "Ag", "relative_intensity": null, "raman_active": true, "kinetic_energy": "F 100%", "motion": "stretches Rh–F symmetrically"}]}, "structure": {"cell": {"a": 5.232, "c": 14.912}, "sites": [["Bi", "3a", 0, 0, 0], ["Rh", "3b", 0, 0, 0.5], ["F", "18f", -0.0088, 0.3009, 0.5784]], "relaxed_in": "r²SCAN", "starting_structure": "a calculated one from the Alexandria database"}, "ground_state": {"method": "r²SCAN", "program": "dft", "energy_above_hull_meV_per_atom": 53, "magnetic_order": "none"}, "notes_on_the_results": {"notes": ["The Born charges, as means over directions and each element's atoms, are 4.67 for Bi, 3.00 for Rh and −1.28 for F. A line's dipole needn't follow from the mean Born charges, since their principal values run from −2.91 to −0.40 for F."]}, "run_times": {"this_property": ["r²SCAN DFPT Γ-point phonons, permittivity and Born charges with their ground state (8 atoms, 5×5×5 k-mesh, further k-points of its own for the field's response): 11 s on 16 vCPUs (AMD EPYC)."]}}